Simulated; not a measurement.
{"formula": "NiRhPtAl", "space_group": "I-4m2", "property": "magnetic ground state among collinear orders", "method": {"name": "r²SCAN", "program": "dft", "known_error": "On metals of V to Ni other than oxides and halides in our tests, it told rightly whether a magnet has a net moment or is an antiferromagnet in 82 of 96, made strong magnets' net moments 14% too large on average, and gave moments to 13 of 22 that have no magnetic order. Its competing phases and elements may have used any of our builds. Put on one zero, their energies agreed within 0.13 meV per atom in nine of ten, but about one magnetic run in fifty ended in another state."}, "notes": ["The moments are spins alone, and a site's is that within a sphere whose radius is about 0.4 of its atom's shortest bond.", "The values with spin–orbit coupling rest on a further run, with no atom moved and the spins started along c. All the others leave it out.", "Moments that are too large can reverse the polarisation's sign, as they do in iron.", "In our tests r²SCAN made most magnetic metals' net moments too large, a few by over half. A weak moment can be several times too large, and even a large one may not be real."], "caution": "Some of these results are doubtful; see the notes after them.", "values": {"magnetic_order": "ferromagnetic", "kind_of_order_is_decided_in_this_method": true, "net_moment_μB_per_formula_unit": 1.47, "magnetisation_T": 0.32, "site_moments_μB": {"Ni": 1.0, "Rh": 0.4, "Pt": 0.17}, "spin_polarisation_at_fermi_level_percent": -51, "with_spin_orbit": {"sizes_of_spin_moments_μB": {"Ni": 0.99, "Rh": 0.39, "Pt": 0.17}, "net_spin_moment_μB_per_formula_unit": 1.46}, "without_it_on_the_same_k_points": {"sizes_of_spin_moments_μB": {"Ni": 1.01, "Rh": 0.41, "Pt": 0.17}, "net_spin_moment_μB_per_formula_unit": 1.5}, "list_of_orders_from_another_structure_or_filling": [{"order": "parallel spins (0.3 μB on Rh)", "energy_meV_per_magnetic_atom": 0}, {"order": "spins opposed in 2/3 of the Ni–Ni pairs at 4.21 Å and 1/3 at 5.96 Å (no moment on Rh)", "energy_meV_per_magnetic_atom": 2.3}, {"order": "spins opposed in half of the Ni–Ni pairs at 4.21 Å and all at 5.96 Å (0.1 μB on Rh)", "energy_meV_per_magnetic_atom": 22}, {"order": "spins opposed in 2/3 of the Ni–Ni pairs at 4.21 Å and none at 5.96 Å (no moment on Rh)", "energy_meV_per_magnetic_atom": 23}]}, "structure": {"cell": {"a": 3.965, "c": 6.749}, "sites": [["Ni", "2a", 0, 0, 0], ["Rh", "2c", 0, 0.5, 0.25], ["Pt", "2d", 0, 0.5, 0.75], ["Al", "2b", 0, 0, 0.5]], "relaxed_in": "r²SCAN", "starting_structure": "a calculated one from the Alexandria database"}, "ground_state": {"method": "r²SCAN", "program": "dft", "energy_above_hull_meV_per_atom": 27}, "notes_on_the_results": {"notes": ["By their coarse meshes of k-points, the list's energies can be several meV off.", "The runs in the list of orders had another structure, spin state or filling of the orbitals than the ground state, so their energies don't measure the coupling of its spins.", "The polarisation is averaged over about 0.1 eV, and is negative since it favours the minority spin.", "The crystal's relaxation began in space group F-43m with 4 atoms in the primitive cell, and didn't keep that symmetry.", "This is the lowest state found from five collinear starts. The list's distances and energies, per Ni, are from rougher runs with fewer k-points, on the structure to which parallel spins first relaxed. One opposed order ends in a cell of another shape, which differs from this one by a strain of up to 10%, and lies 79 meV per Ni above this state. That isn't a coupling of the spins. The list leaves out the state without moments, which lies at +125.", "Parallel spins gain 86 meV per Ni by a distortion that changes the crystal's symmetry, to which an opposed order led."]}}